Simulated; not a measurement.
{"formula": "YHf2N3", "space_group": "P-3m1", "property": "band gap", "method": {"name": "HSE06, without phonons or spin–orbit coupling", "program": "dft", "known_error": "In our tests HSE06 closed several narrow gaps, of up to 0.3 eV, and an optical one of 0.75 eV. A zero can also be false where the real crystal has a lower symmetry."}, "notes": ["The calculation keeps the crystal's symmetry, so it could miss a gap that needs orbitals or charges to order, or atoms to pair."], "values": {"band_gap_eV": 0.0}, "structure": {"cell": {"a": 3.262, "c": 8.09}, "sites": [["Y", "1a", 0, 0, 0], ["Hf", "2d", "1/3", "2/3", 0.3379], ["N", "1b", 0, 0, 0.5], ["N", "2d", "1/3", "2/3", 0.8121]], "relaxed_in": "r²SCAN", "starting_structure": "a calculated one from the Open Quantum Materials Database"}, "ground_state": {"method": "r²SCAN", "program": "dft", "energy_above_hull_meV_per_atom": 16, "band_gap_eV": 0.0, "band_gap_with_spin_orbit_eV": 0.0, "magnetic_order": "none"}, "run_times": {"this_property": ["HSE06 single point with band energies (6 atoms, 243 k-points, bands at 4 k-points): 45 s on 16 vCPUs (AMD EPYC)."]}}